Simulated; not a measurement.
{"series": "The (-211) twin boundary in monoclinic crystals", "what_changes": "the crystal", "about": "These values are gathered from the members' own records, and the series may have further members that aren't given here. A pair of members is compared in the methods that have both. The methods disagree on it if two put it in opposite orders, each by more than any stated margin, and it's otherwise too close to tell if one is within that margin. Signs are counted likewise. A percentage is null where the mean size is within the margin. Agreement between methods doesn't show that they're right.", "quantities": [{"quantity": "the boundary's energy, in J/m²", "methods_and_checks": ["DFT at 0 K in the DFT code, on the lowest form that a search with potentials found, but for any that was set aside. r²SCAN relaxed it, and HSE06 and PBEsol are single points, scaled to their own bulk volumes. The boundary has the crystal's own composition. The parted faces keep the boundary's repeat, with no larger reconstruction, and may keep part of the boundary. A larger repeat or a further search may find a weaker cut. Too few measurements could be compared to pass or fail our energies of oxides' boundaries. The mean error of r²SCAN was 0.83 J/m² for 2 loosely measured polycrystals, MgO and Al₂O₃ (45% of their size). Two or three ordered boundaries stood for each."], "members": [{"member": "HfO2", "r²SCAN": 1.454, "HSE06": 1.436, "PBEsol": 1.407}, {"member": "ZrO2", "note": "Few or none of the search's random starts led straight to this form, so a lower one may well exist.", "r²SCAN": 1.352, "HSE06": 1.355, "PBEsol": 1.302}], "agreement": {"margin": 0.02, "all methods": {"on_each_member's_sign": {"agree": 2, "disagree": 0}, "on_each_pair's_order": {"agree": 1, "disagree": 0}}, "HSE06 against r²SCAN": {"on_each_member's_sign": {"agree": 2, "disagree": 0}, "on_each_pair's_order": {"agree": 1, "disagree": 0}, "mean_difference": -0.0075, "mean_absolute_difference_as_percent_of_the_mean_size": 0.7, "mean_absolute_difference_in_changes_between_members_as_percent_of_their_mean_size": 20.6}, "PBEsol against r²SCAN": {"on_each_member's_sign": {"agree": 2, "disagree": 0}, "on_each_pair's_order": {"agree": 1, "disagree": 0}, "mean_difference": -0.0485, "mean_absolute_difference_as_percent_of_the_mean_size": 3.5, "mean_absolute_difference_in_changes_between_members_as_percent_of_their_mean_size": 2.9}}}, {"quantity": "the work of separation, in J/m²", "methods_and_checks": ["DFT at 0 K in the DFT code, on the lowest form that a search with potentials found, but for any that was set aside. r²SCAN relaxed it, and HSE06 and PBEsol are single points, scaled to their own bulk volumes. The boundary has the crystal's own composition. The parted faces keep the boundary's repeat, with no larger reconstruction, and may keep part of the boundary. A larger repeat or a further search may find a weaker cut. Too few measurements could be compared to pass or fail our energies of oxides' boundaries. The mean error of r²SCAN was 0.83 J/m² for 2 loosely measured polycrystals, MgO and Al₂O₃ (45% of their size). Two or three ordered boundaries stood for each."], "members": [{"member": "HfO2", "r²SCAN": 1.65, "HSE06": 1.43, "PBEsol": 1.48}, {"member": "ZrO2", "note": "Few or none of the search's random starts led straight to this form, so a lower one may well exist.", "r²SCAN": 1.5, "HSE06": 1.28, "PBEsol": 1.36}], "agreement": {"margin": 0.04, "all methods": {"on_each_member's_sign": {"agree": 2, "disagree": 0}, "on_each_pair's_order": {"agree": 1, "disagree": 0}}, "HSE06 against r²SCAN": {"on_each_member's_sign": {"agree": 2, "disagree": 0}, "on_each_pair's_order": {"agree": 1, "disagree": 0}, "mean_difference": -0.22, "mean_absolute_difference_as_percent_of_the_mean_size": 14.0, "mean_absolute_difference_in_changes_between_members_as_percent_of_their_mean_size": 0.0}, "PBEsol against r²SCAN": {"on_each_member's_sign": {"agree": 2, "disagree": 0}, "on_each_pair's_order": {"agree": 1, "disagree": 0}, "mean_difference": -0.155, "mean_absolute_difference_as_percent_of_the_mean_size": 9.8, "mean_absolute_difference_in_changes_between_members_as_percent_of_their_mean_size": 20.0}}}, {"quantity": "the excess volume, in Å³/Å²", "methods_and_checks": ["DFT at 0 K in the DFT code, on the lowest form that a search with potentials found, but for any that was set aside. r²SCAN relaxed it, and HSE06 and PBEsol are single points, scaled to their own bulk volumes. The boundary has the crystal's own composition. The parted faces keep the boundary's repeat, with no larger reconstruction, and may keep part of the boundary. A larger repeat or a further search may find a weaker cut. Too few measurements could be compared to pass or fail our energies of oxides' boundaries. The mean error of r²SCAN was 0.83 J/m² for 2 loosely measured polycrystals, MgO and Al₂O₃ (45% of their size). Two or three ordered boundaries stood for each."], "members": [{"member": "HfO2", "r²SCAN": 0.3}, {"member": "ZrO2", "note": "Few or none of the search's random starts led straight to this form, so a lower one may well exist.", "r²SCAN": 0.24}]}]}